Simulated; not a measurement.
{"material": "Na on 3C-SiC(110)", "family": "contacts to silicon carbide", "design": {"semiconductor": "3C-SiC", "face": "(110)", "contact": "Na"}, "name": "Na on 3C-SiC(110)", "semiconductor": "3C-SiC", "semiconductor_face": "(110)", "contact": "Na", "contact_structure": "bcc", "contact_space_group": "Im-3m", "spin": "none, so any magnetic order is left out", "terminating_element": null, "segregated_element": null, "method": "Periodic cells of alternating semiconductor and contact, each with two interfaces and its own orientation of the contact, which takes the strain. The learned potential PET-MAD chose each cell's endings and arrangement. Our DFT code then relaxed all but the semiconductor's middle in r²SCAN (PAW, 480 eV). A barrier joins r²SCAN's Fermi level to the bulk's HSE06 band edges through the electrostatic potential in that middle, with spin–orbit coupling in the valence edge. It and the interface energy are means of the cell's two interfaces. The interface energy is against the bulk semiconductor and the strained contact, whose strain energy is the learned potential's, at the chemical potentials given, which are in the middle of any range that is left free, and against the pure element for any added atoms. That with no reservoir has each cell at the potentials that favour it least, of those that the two crystals allow. A relaxation has settled once its forces are under 0.12 eV/Å and the next step promises under 0.03 eV, or once they are under 0.35 eV/Å and two steps have gained under 0.03 eV.", "check_against_measurements": {"summary": "This method failed its comparison with measurements on such contacts. Against 8 published barriers of cleanly laid or reacted contacts on bare 6H-SiC, it was 0.39 eV off (root mean square), and 0.18 eV too high on average. Seven more, on oxygen-covered 3C-SiC, were 0.71 eV too low. Over all 15, the difference between two contacts was 0.51 eV off, which is worse than the 0.41 eV of predicting none, and had the right sign in only 12 of 23 pairs that differ by 0.2 eV or more. Most compounds, and interface energies, are unchecked. The calculated gaps are 0.11 to 0.14 eV under the measured ones in Hara's thesis (Kyoto University). So these values are this method's, and aren't known to be a real contact's.", "properties": {}}, "notes": ["every interface is clean and at 0 K; the search lets the outer 3 to 4 Å of each crystal mix, which for a reactive metal can take up most or all of the contact, as that may be only 11 Å thick", "the search is short and can miss the lowest arrangement, and the barriers have no image lowering or band bending", "the k-mesh is shifted to leave out the zone's centre, so states at a band's very edge aren't sampled; a negative barrier means that the Fermi level lies in the band, and its size is rough", "VASP supplied the band edges' small steps from the k-mesh to the true extrema, and the spin–orbit shift"], "caution": "Some of these results are doubtful; see the notes after them.", "electron_barrier_eV": 0.79, "hole_barrier_eV": 1.43, "hse06_band_gap_eV": 2.22, "interface_energy_J_per_m2": 1.99, "interface_energy_with_no_reservoir_J_per_m2": 2.17, "values_are": "means over the cells", "cells_without_a_result": 0, "barrier_standard_error_eV": 0.23, "barrier_standard_error_is": "from the difference between a cell's two interfaces", "chemical_potentials_against_the_elements_eV": {"Si": -0.36, "C": -0.36, "Na": 0.0}, "cells": [{"contact_face": "(100)", "contact_strains_percent": [3.1, -2.8], "area_angstrom2": 53.6, "formula": "C52Na19Si56", "electron_barrier_eV": 0.78, "hole_barrier_eV": 1.44, "interface_energy_J_per_m2": 1.9, "k_mesh": [6, 4, 1], "largest_force_eV_per_angstrom": 0.043, "relaxation_settled": true, "thickest_mixed_layer_angstrom": 1.3, "contact_atoms": 19, "contact_atoms_over_3.6_angstrom_from_the_semiconductors": 7, "structure_from_the_learned_potential": {"lattice_angstrom": [[-6.157, 0.0, 0.0], [-3.079, -8.707, 0.0], [1.428, -3.472, 33.633]], "species": ["Na", "Na", "Si", "Na", "Na", "Na", "C", "C", "Si", "Si", "Si", "Si", "C", "Si", "C", "C", "Si", "Si", "C", "Si", "C", "C", "Si", "Si", "Si", "C", "C", "Si", "C", "Si", "C", "Si", "C", "Si", "C", "Si", "C", "Si", "C", "Si", "C", "Si", "C", "Si", "C", "Si", "C", "Si", "C", "Si", "C", "Si", "C", "Si", "C", "Si", "C", "Si", "C", "Si", "C", "Si", "C", "Si", "C", "Si", "C", "Si", "C", "Si", "C", "Si", "C", "Si", "C", "Si", "C", "Si", "C", "Si", "C", "Si", "C", "Si", "C", "Si", "C", "Si", "C", "Si", "C", "Si", "C", "C", "Si", "Si", "C", "C", "Si", "C", "Si", "Si", "C", "C", "Si", "C", "Si", "Si", "Si", "Si", "C", "C", "Na", "Na", "Na", "Si", "Na", "Na", "Na", "Na", "Na", "Na", "Na", "Na", "Na", "Na", "Na"], "cartesian_positions_angstrom": [[-1.626, -4.476, -12.518], [-5.485, -7.098, -12.488], [-4.65, -4.302, -11.716], [-3.119, -1.756, -11.454], [-6.214, -1.703, -11.249], [-3.002, -7.721, -10.421], [-1.564, -3.307, -10.072], [-4.618, -3.28, -9.964], [-3.08, -4.329, -9.895], [-6.183, -4.297, -9.868], [-6.135, -8.177, -9.735], [-1.522, -2.101, -8.561], [-3.073, -5.631, -8.559], [-4.649, -2.042, -8.538], [-6.174, -1.037, -8.55], [-3.075, -1.0, -8.512], [-4.726, -6.607, -8.411], [-7.573, -6.604, -8.399], [-6.152, -5.408, -8.399], [-6.164, -0.032, -6.99], [-4.595, -3.236, -6.986], [-1.56, -3.244, -6.978], [-3.077, -4.364, -6.959], [-6.154, -8.727, -6.895], [-6.155, -4.289, -6.907], [-7.691, -7.649, -6.881], [-4.626, -7.641, -6.881], [-7.697, -6.526, -5.379], [-6.158, -1.096, -5.402], [-4.619, -6.525, -5.378], [-3.078, -1.104, -5.372], [-4.615, -2.18, -5.4], [-6.157, -5.427, -5.391], [-1.541, -2.182, -5.401], [-3.08, -5.438, -5.405], [-6.157, -4.354, -3.848], [-7.696, -7.619, -3.848], [-3.079, -4.354, -3.848], [-4.618, -7.619, -3.848], [-3.079, 0.0, -3.848], [-4.618, -3.265, -3.848], [0.0, 0.0, -3.848], [-1.539, -3.265, -3.848], [-4.618, -2.177, -2.309], [-6.157, -5.442, -2.309], [-1.539, -2.177, -2.309], [-3.079, -5.442, -2.309], [-4.618, -6.531, -2.309], [-3.079, -1.088, -2.309], [-7.696, -6.531, -2.309], [-6.157, -1.088, -2.309], [-3.079, 0.0, -0.77], [-4.618, -3.265, -0.77], [0.0, 0.0, -0.77], [-1.539, -3.265, -0.77], [-3.079, -4.354, -0.77], [-4.618, -7.619, -0.77], [-6.157, -4.354, -0.77], [-7.696, -7.619, -0.77], [-4.618, -6.531, 0.77], [-3.079, -1.088, 0.77], [-7.696, -6.531, 0.77], [-6.157, -1.088, 0.77], [-1.539, -2.177, 0.77], [-3.079, -5.442, 0.77], [-4.618, -2.177, 0.77], [-6.157, -5.442, 0.77], [-3.079, -4.354, 2.309], [-4.618, -7.619, 2.309], [-6.157, -4.354, 2.309], [-7.696, -7.619, 2.309], [0.0, 0.0, 2.309], [-1.539, -3.265, 2.309], [-3.079, 0.0, 2.309], [-4.618, -3.265, 2.309], [-1.539, -2.177, 3.848], [-3.079, -5.442, 3.848], [-4.618, -2.177, 3.848], [-6.157, -5.442, 3.848], [-7.696, -6.531, 3.848], [-6.157, -1.088, 3.848], [-4.618, -6.531, 3.848], [-3.079, -1.088, 3.848], [-0.002, -0.006, 5.402], [-1.54, -3.262, 5.404], [-3.076, -0.004, 5.401], [-4.618, -3.251, 5.39], [-6.157, -4.35, 5.38], [-7.697, -7.627, 5.401], [-3.079, -4.349, 5.38], [-4.617, -7.635, 5.371], [-4.616, -2.116, 6.908], [-3.085, -5.465, 6.881], [-6.151, -5.474, 6.88], [-4.614, -6.552, 6.894], [-1.538, -2.19, 6.961], [-6.178, -1.069, 6.977], [-3.056, -1.062, 6.985], [-7.703, -6.563, 6.991], [-4.614, -3.235, 8.4], [-6.034, -4.433, 8.401], [-3.187, -4.435, 8.416], [-4.615, -7.534, 8.51], [-7.712, -7.571, 8.549], [-6.188, -8.577, 8.538], [-1.535, -3.457, 8.56], [-3.062, -8.633, 8.562], [-4.595, -6.008, 9.731], [-4.645, -2.121, 9.866], [-1.537, -2.154, 9.896], [-3.078, -1.108, 9.964], [-6.182, -1.132, 10.073], [-7.612, -5.53, 10.443], [-7.757, -8.236, 11.252], [-4.668, -8.287, 11.467], [-3.112, -2.142, 11.705], [-3.999, -4.921, 12.441], [-6.271, -2.291, 12.603], [-3.379, -1.347, 14.535], [-3.452, -7.81, 15.023], [-6.773, -5.807, 14.546], [-3.692, -4.494, 16.225], [-6.636, -2.035, 16.824], [-6.468, -8.331, 17.433], [-3.417, -7.078, 18.994], [-6.652, -4.977, 18.629], [-3.821, -2.789, 19.301]]}, "structure_relaxed_in_r2scan": {"lattice_angstrom": [[-6.157, 0.0, 0.0], [-3.079, -8.707, 0.0], [1.434, -3.432, 33.586]], "species": ["Na", "Na", "Si", "Na", "Na", "Na", "C", "C", "Si", "Si", "Si", "Si", "C", "Si", "C", "C", "Si", "Si", "C", "Si", "C", "C", "Si", "Si", "Si", "C", "C", "Si", "C", "Si", "C", "Si", "C", "Si", "C", "Si", "C", "Si", "C", "Si", "C", "Si", "C", "Si", "C", "Si", "C", "Si", "C", "Si", "C", "Si", "C", "Si", "C", "Si", "C", "Si", "C", "Si", "C", "Si", "C", "Si", "C", "Si", "C", "Si", "C", "Si", "C", "Si", "C", "Si", "C", "Si", "C", "Si", "C", "Si", "C", "Si", "C", "Si", "C", "Si", "C", "Si", "C", "Si", "C", "Si", "C", "C", "Si", "Si", "C", "C", "Si", "C", "Si", "Si", "C", "C", "Si", "C", "Si", "Si", "Si", "Si", "C", "C", "Na", "Na", "Na", "Si", "Na", "Na", "Na", "Na", "Na", "Na", "Na", "Na", "Na", "Na", "Na"], "cartesian_positions_angstrom": [[-1.619, -4.489, -12.514], [-5.494, -7.112, -12.515], [-4.635, -4.33, -11.713], [-3.108, -1.757, -11.44], [-6.188, -1.715, -11.222], [-3.022, -7.694, -10.433], [-1.56, -3.312, -10.072], [-4.614, -3.277, -9.965], [-3.082, -4.332, -9.906], [-6.17, -4.299, -9.871], [-6.148, -8.17, -9.744], [-1.528, -2.108, -8.556], [-3.076, -5.633, -8.566], [-4.644, -2.05, -8.531], [-6.174, -1.042, -8.548], [-3.076, -0.997, -8.519], [-4.735, -6.604, -8.416], [-7.566, -6.606, -8.409], [-6.151, -5.395, -8.394], [-6.165, -0.026, -6.986], [-4.591, -3.235, -6.983], [-1.565, -3.243, -6.977], [-3.078, -4.371, -6.958], [-6.155, -8.73, -6.894], [-6.154, -4.284, -6.907], [-7.692, -7.644, -6.879], [-4.626, -7.637, -6.878], [-7.697, -6.529, -5.38], [-6.158, -1.095, -5.405], [-4.619, -6.527, -5.378], [-3.078, -1.1, -5.37], [-4.613, -2.179, -5.399], [-6.158, -5.425, -5.392], [-1.544, -2.181, -5.399], [-3.08, -5.44, -5.404], [-6.157, -4.354, -3.848], [-7.696, -7.619, -3.848], [-3.079, -4.354, -3.848], [-4.618, -7.619, -3.848], [-3.079, 0.0, -3.848], [-4.618, -3.265, -3.848], [0.0, 0.0, -3.848], [-1.539, -3.265, -3.848], [-4.618, -2.177, -2.309], [-6.157, -5.442, -2.309], [-1.539, -2.177, -2.309], [-3.079, -5.442, -2.309], [-4.618, -6.531, -2.309], [-3.079, -1.088, -2.309], [-7.696, -6.531, -2.309], [-6.157, -1.088, -2.309], [-3.079, 0.0, -0.77], [-4.618, -3.265, -0.77], [0.0, 0.0, -0.77], [-1.539, -3.265, -0.77], [-3.079, -4.354, -0.77], [-4.618, -7.619, -0.77], [-6.157, -4.354, -0.77], [-7.696, -7.619, -0.77], [-4.618, -6.531, 0.77], [-3.079, -1.088, 0.77], [-7.696, -6.531, 0.77], [-6.157, -1.088, 0.77], [-1.539, -2.177, 0.77], [-3.079, -5.442, 0.77], [-4.618, -2.177, 0.77], [-6.157, -5.442, 0.77], [-3.079, -4.354, 2.309], [-4.618, -7.619, 2.309], [-6.157, -4.354, 2.309], [-7.696, -7.619, 2.309], [0.0, 0.0, 2.309], [-1.539, -3.265, 2.309], [-3.079, 0.0, 2.309], [-4.618, -3.265, 2.309], [-1.539, -2.177, 3.848], [-3.079, -5.442, 3.848], [-4.618, -2.177, 3.848], [-6.157, -5.442, 3.848], [-7.696, -6.531, 3.848], [-6.157, -1.088, 3.848], [-4.618, -6.531, 3.848], [-3.079, -1.088, 3.848], [-0.004, -0.006, 5.4], [-1.539, -3.265, 5.403], [-3.073, -0.004, 5.4], [-4.618, -3.248, 5.392], [-6.157, -4.353, 5.381], [-7.696, -7.627, 5.405], [-3.079, -4.351, 5.378], [-4.617, -7.632, 5.37], [-4.614, -2.109, 6.909], [-3.085, -5.463, 6.875], [-6.151, -5.471, 6.88], [-4.613, -6.556, 6.894], [-1.537, -2.197, 6.959], [-6.182, -1.068, 6.977], [-3.05, -1.061, 6.984], [-7.703, -6.56, 6.988], [-4.611, -3.222, 8.395], [-6.025, -4.433, 8.41], [-3.194, -4.432, 8.416], [-4.612, -7.534, 8.517], [-7.711, -7.576, 8.551], [-6.182, -8.586, 8.534], [-1.534, -3.459, 8.566], [-3.064, -8.644, 8.558], [-4.594, -6.001, 9.736], [-4.635, -2.128, 9.873], [-1.54, -2.162, 9.911], [-3.076, -1.108, 9.969], [-6.179, -1.139, 10.079], [-7.632, -5.507, 10.454], [-7.726, -8.244, 11.224], [-4.658, -8.289, 11.447], [-3.102, -2.178, 11.705], [-4.038, -4.935, 12.44], [-6.276, -2.298, 12.606], [-3.365, -1.313, 14.509], [-3.465, -7.761, 15.075], [-6.792, -5.771, 14.637], [-3.65, -4.467, 16.246], [-6.66, -2.029, 16.827], [-6.483, -8.347, 17.416], [-3.437, -7.062, 18.94], [-6.65, -4.982, 18.542], [-3.846, -2.81, 19.238]]}}, {"contact_face": "(110)", "contact_strains_percent": [3.1, 3.1], "area_angstrom2": 53.6, "formula": "C48Na20Si51", "electron_barrier_eV": 0.8, "hole_barrier_eV": 1.42, "interface_energy_J_per_m2": 2.07, "rough_electron_barriers_at_the_semiconductors_upper_and_lower_faces_from_the_field_in_its_middle_eV": [0.33, 1.26], "k_mesh": [4, 4, 1], "largest_force_eV_per_angstrom": 0.113, "relaxation_settled": true, "thickest_mixed_layer_angstrom": 0.0, "contact_atoms": 20, "contact_atoms_over_3.6_angstrom_from_the_semiconductors": 11, "structure_from_the_learned_potential": {"lattice_angstrom": [[6.157, 4.354, 0.0], [-6.157, 4.354, 0.0], [1.371, 0.057, 33.861]], "species": ["Na", "Na", "Na", "Na", "Na", "Na", "Na", "Na", "Si", "Si", "C", "C", "C", "Si", "Si", "C", "Si", "Si", "Si", "Si", "C", "C", "C", "C", "Si", "Si", "Si", "C", "Si", "C", "Si", "C", "Si", "C", "Si", "C", "Si", "C", "Si", "C", "Si", "C", "Si", "C", "Si", "C", "Si", "C", "Si", "C", "Si", "C", "Si", "C", "Si", "C", "Si", "C", "Si", "C", "Si", "C", "Si", "C", "Si", "C", "Si", "C", "Si", "C", "Si", "C", "Si", "C", "Si", "C", "Si", "C", "Si", "C", "Si", "C", "Si", "C", "Si", "C", "Si", "C", "Si", "C", "Si", "C", "C", "Si", "C", "C", "Si", "Si", "Si", "C", "Si", "Si", "Si", "C", "C", "C", "Si", "Na", "Na", "Na", "Na", "Na", "Na", "Na", "Na", "Na", "Na", "Na", "Na"], "cartesian_positions_angstrom": [[0.03, 0.428, -14.434], [0.044, 4.804, -14.43], [3.11, 2.592, -14.18], [-3.033, 2.618, -14.351], [-0.023, 2.649, -11.59], [0.022, 7.004, -11.584], [-3.085, 4.739, -10.492], [3.072, 4.736, -10.494], [-0.006, 4.87, -9.726], [-0.004, 0.517, -9.725], [3.077, 3.145, -8.566], [-3.079, 3.145, -8.567], [-0.002, 3.398, -8.458], [1.477, 2.212, -8.446], [1.478, 6.566, -8.446], [-0.002, 7.751, -8.458], [-1.481, 6.566, -8.448], [-1.48, 2.212, -8.447], [3.078, 4.314, -7.033], [-3.08, 4.315, -7.033], [1.537, 5.438, -6.922], [1.536, 1.085, -6.922], [-1.539, 5.438, -6.922], [-1.538, 1.084, -6.922], [-0.001, 4.384, -6.877], [-0.001, 0.03, -6.877], [1.555, 6.533, -5.39], [-0.0, 3.253, -5.376], [-1.556, 6.534, -5.389], [-3.079, 3.28, -5.407], [-1.555, 2.18, -5.389], [3.078, 3.281, -5.407], [1.555, 2.18, -5.389], [-0.0, 7.606, -5.376], [-3.079, 4.354, -3.848], [1.539, 5.442, -3.848], [0.0, 0.0, -3.848], [-1.539, 5.442, -3.848], [0.0, 4.354, -3.848], [-1.539, 1.088, -3.848], [3.079, 4.354, -3.848], [1.539, 1.088, -3.848], [-1.539, 6.531, -2.309], [-3.079, 3.265, -2.309], [1.539, 2.177, -2.309], [0.0, 7.619, -2.309], [1.539, 6.531, -2.309], [0.0, 3.265, -2.309], [-1.539, 2.177, -2.309], [3.079, 3.265, -2.309], [-6.157, 4.354, -0.77], [-1.539, 5.442, -0.77], [3.079, 4.354, -0.77], [1.539, 1.088, -0.77], [-3.079, 4.354, -0.77], [1.539, 5.442, -0.77], [0.0, 4.354, -0.77], [-1.539, 1.088, -0.77], [1.539, 2.177, 0.77], [0.0, 7.619, 0.77], [-1.539, 2.177, 0.77], [3.079, 3.265, 0.77], [-1.539, 6.531, 0.77], [-3.079, 3.265, 0.77], [1.539, 6.531, 0.77], [0.0, 3.265, 0.77], [3.079, 4.354, 2.309], [1.539, 1.088, 2.309], [0.0, 4.354, 2.309], [-1.539, 1.088, 2.309], [-6.157, 4.354, 2.309], [-1.539, 5.442, 2.309], [-3.079, 4.354, 2.309], [1.539, 5.442, 2.309], [-1.539, 2.177, 3.848], [3.079, 3.265, 3.848], [1.539, 6.531, 3.848], [0.0, 3.265, 3.848], [1.539, 2.177, 3.848], [0.0, 7.619, 3.848], [-1.539, 6.531, 3.848], [-3.079, 3.265, 3.848], [0.013, 4.359, 5.373], [-1.539, 1.097, 5.39], [-3.094, 4.355, 5.39], [1.549, 5.449, 5.405], [3.08, 4.354, 5.385], [-4.626, 5.451, 5.402], [0.002, 0.002, 5.387], [-1.54, 5.424, 5.381], [-1.54, 6.546, 6.881], [3.073, 3.228, 6.907], [0.01, 7.581, 6.91], [-1.547, 2.196, 6.962], [-0.012, 3.276, 6.947], [-3.072, 3.283, 6.956], [1.566, 6.513, 7.001], [1.524, 2.149, 7.004], [0.032, 4.54, 8.286], [-1.54, 1.136, 8.412], [6.06, 4.397, 8.401], [3.192, 4.376, 8.405], [-3.112, 4.45, 8.436], [-4.672, 5.375, 8.513], [1.597, 5.346, 8.536], [-1.534, 5.517, 8.527], [-1.52, 7.068, 9.77], [1.453, 6.959, 10.438], [1.681, 2.558, 10.451], [-1.558, 1.131, 10.84], [-1.566, 4.472, 11.094], [-1.539, 7.144, 13.217], [1.484, 4.817, 13.711], [-4.622, 4.872, 13.728], [-1.58, 2.606, 14.088], [1.535, 7.016, 16.589], [4.535, 4.622, 16.647], [-1.622, 5.06, 16.589], [1.374, 2.671, 16.626]]}, "structure_relaxed_in_r2scan": {"lattice_angstrom": [[6.157, 4.354, 0.0], [-6.157, 4.354, 0.0], [1.385, 0.106, 33.517]], "species": ["Na", "Na", "Na", "Na", "Na", "Na", "Na", "Na", "Si", "Si", "C", "C", "C", "Si", "Si", "C", "Si", "Si", "Si", "Si", "C", "C", "C", "C", "Si", "Si", "Si", "C", "Si", "C", "Si", "C", "Si", "C", "Si", "C", "Si", "C", "Si", "C", "Si", "C", "Si", "C", "Si", "C", "Si", "C", "Si", "C", "Si", "C", "Si", "C", "Si", "C", "Si", "C", "Si", "C", "Si", "C", "Si", "C", "Si", "C", "Si", "C", "Si", "C", "Si", "C", "Si", "C", "Si", "C", "Si", "C", "Si", "C", "Si", "C", "Si", "C", "Si", "C", "Si", "C", "Si", "C", "Si", "C", "C", "Si", "C", "C", "Si", "Si", "Si", "C", "Si", "Si", "Si", "C", "C", "C", "Si", "Na", "Na", "Na", "Na", "Na", "Na", "Na", "Na", "Na", "Na", "Na", "Na"], "cartesian_positions_angstrom": [[0.034, 0.403, -14.316], [0.038, 4.792, -14.316], [3.101, 2.56, -14.033], [-3.043, 2.648, -14.288], [-0.075, 2.642, -11.534], [0.082, 6.998, -11.527], [-3.077, 4.757, -10.457], [3.082, 4.758, -10.455], [0.008, 4.895, -9.676], [-0.004, 0.544, -9.676], [3.081, 3.144, -8.565], [-3.078, 3.144, -8.564], [0.003, 3.406, -8.46], [1.482, 2.219, -8.446], [1.48, 6.57, -8.445], [0.0, 7.761, -8.46], [-1.477, 6.572, -8.446], [-1.478, 2.217, -8.445], [3.079, 4.316, -7.024], [-3.077, 4.315, -7.025], [1.54, 5.441, -6.916], [1.54, 1.087, -6.918], [-1.537, 5.441, -6.917], [-1.538, 1.087, -6.915], [0.002, 4.386, -6.87], [0.001, 0.033, -6.869], [1.556, 6.533, -5.388], [0.001, 3.251, -5.375], [-1.556, 6.533, -5.389], [-3.079, 3.281, -5.404], [-1.556, 2.18, -5.388], [3.079, 3.281, -5.405], [1.557, 2.179, -5.389], [0.0, 7.605, -5.376], [-3.079, 4.354, -3.848], [1.539, 5.442, -3.848], [0.0, 0.0, -3.848], [-1.539, 5.442, -3.848], [0.0, 4.354, -3.848], [-1.539, 1.088, -3.848], [3.079, 4.354, -3.848], [1.539, 1.088, -3.848], [-1.539, 6.531, -2.309], [-3.079, 3.265, -2.309], [1.539, 2.177, -2.309], [0.0, 7.619, -2.309], [1.539, 6.531, -2.309], [0.0, 3.265, -2.309], [-1.539, 2.177, -2.309], [3.079, 3.265, -2.309], [-6.157, 4.354, -0.77], [-1.539, 5.442, -0.77], [3.079, 4.354, -0.77], [1.539, 1.088, -0.77], [-3.079, 4.354, -0.77], [1.539, 5.442, -0.77], [0.0, 4.354, -0.77], [-1.539, 1.088, -0.77], [1.539, 2.177, 0.77], [0.0, 7.619, 0.77], [-1.539, 2.177, 0.77], [3.079, 3.265, 0.77], [-1.539, 6.531, 0.77], [-3.079, 3.265, 0.77], [1.539, 6.531, 0.77], [0.0, 3.265, 0.77], [3.079, 4.354, 2.309], [1.539, 1.088, 2.309], [0.0, 4.354, 2.309], [-1.539, 1.088, 2.309], [-6.157, 4.354, 2.309], [-1.539, 5.442, 2.309], [-3.079, 4.354, 2.309], [1.539, 5.442, 2.309], [-1.539, 2.177, 3.848], [3.079, 3.265, 3.848], [1.539, 6.531, 3.848], [0.0, 3.265, 3.848], [1.539, 2.177, 3.848], [0.0, 7.619, 3.848], [-1.539, 6.531, 3.848], [-3.079, 3.265, 3.848], [0.016, 4.363, 5.372], [-1.541, 1.097, 5.392], [-3.094, 4.365, 5.371], [1.548, 5.453, 5.407], [3.077, 4.354, 5.384], [-4.629, 5.452, 5.406], [-0.0, -0.0, 5.384], [-1.538, 5.426, 5.384], [-1.54, 6.554, 6.873], [3.069, 3.234, 6.909], [0.009, 7.586, 6.909], [-1.542, 2.193, 6.956], [-0.011, 3.277, 6.948], [-3.07, 3.28, 6.947], [1.556, 6.516, 6.995], [1.523, 2.162, 6.992], [0.036, 4.546, 8.284], [-1.539, 1.148, 8.413], [6.042, 4.378, 8.42], [3.194, 4.378, 8.42], [-3.12, 4.535, 8.302], [-4.677, 5.365, 8.523], [1.596, 5.362, 8.525], [-1.542, 5.516, 8.546], [-1.538, 7.088, 9.778], [1.417, 6.917, 10.494], [1.676, 2.547, 10.5], [-1.55, 1.166, 10.87], [-1.556, 4.502, 11.118], [-1.54, 7.146, 13.176], [1.455, 4.814, 13.629], [-4.582, 4.868, 13.624], [-1.589, 2.628, 14.027], [1.592, 7.043, 16.466], [4.537, 4.615, 16.516], [-1.619, 5.106, 16.47], [1.32, 2.685, 16.501]]}}], "notes_on_the_results": {"notes": ["the search could add or remove atoms at the chemical potentials given, as if from a reservoir, and the interface energy includes what that gained; had the two crystals been their only source, with pure elements left over, the same cells would give 2.17 J/m², or less if those elements reacted in turn", "in cell 1 the thin contact has sheared, changed its structure or lost its order, as most atoms in its middle have left its crystal's sites, and the interface energy includes what that gained"]}, "run_times": ["structure search with the learned potential PET-MAD, 2 runs (119 to 127 atoms): 386 to 907 s each on 16 vCPUs (AMD EPYC, Intel Xeon).", "r²SCAN relaxation in our DFT code, 2 runs (119 to 127 atoms): 69 to 73 s each on 16 vCPUs (AMD EPYC, Intel Xeon).", "r²SCAN single point in our DFT code (127 atoms): 193 s on 16 vCPUs (AMD EPYC).", "r²SCAN single point in our DFT code (119 atoms): 43 s on 16 vCPUs (AMD EPYC)."]}